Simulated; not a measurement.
{"series": "Ions by the loss of Cl from M(allyl)Cl3, in the gas", "what_changes": "the central atom, M", "about": "These values are gathered from the members' own records, and the series may have further members that aren't given here. A pair of members is compared in the methods that have both. The methods disagree on it if two put it in opposite orders, each by more than any stated margin, and it's otherwise too close to tell if one is within that margin. Signs are counted likewise. A percentage is null where the mean size is within the margin. Agreement between methods doesn't show that they're right.", "quantities": [{"quantity": "the threshold at 0 K of dissociative attachment, with the electron on what is lost, in eV", "methods_and_checks": ["A threshold is the least energy that an electron has to bring for the parts at rest, with no barrier or resonance calculated, and a negative one means that the step gives out energy. Single points in PySCF, in a triple-zeta basis with diffuse functions (quadruple zeta for CCSD(T)), on ωB97X-D3(BJ) structures, with a shared spin–orbit shift and, unless the value is vertical, zero-point energy. A member may never have been made. Each ion has the lowest form that any start reached. Other isomers weren't searched for, and may lie lower. Thresholds of attachment aren't checked against measurements."], "members": [{"member": "e⁻ + Ti(allyl)Cl3 → Ti(allyl)Cl2 + Cl⁻", "ωB97M-V": -0.25, "PBE0-D3(BJ)": -0.08, "r²SCAN-D4": 0.12, "B2GP-PLYP-D3(BJ)": 0.2, "CCSD(T)": 0.09}, {"member": "e⁻ + Zr(allyl)Cl3 → Zr(allyl)Cl2 + Cl⁻", "ωB97M-V": 0.84, "PBE0-D3(BJ)": 0.84, "r²SCAN-D4": 0.85, "B2GP-PLYP-D3(BJ)": 0.97, "CCSD(T)": 0.89}, {"member": "e⁻ + Si(allyl)Cl3 → Si(allyl)Cl2 + Cl⁻", "ωB97M-V": 1.27, "PBE0-D3(BJ)": 1.14, "r²SCAN-D4": 1.07, "B2GP-PLYP-D3(BJ)": 1.2, "CCSD(T)": 1.26}, {"member": "e⁻ + Ge(allyl)Cl3 → Ge(allyl)Cl2 + Cl⁻", "ωB97M-V": 0.37, "PBE0-D3(BJ)": 0.37, "r²SCAN-D4": 0.27, "B2GP-PLYP-D3(BJ)": 0.44, "CCSD(T)": 0.48}, {"member": "e⁻ + Sn(allyl)Cl3 → Sn(allyl)Cl2 + Cl⁻", "ωB97M-V": 0.06, "PBE0-D3(BJ)": 0.0, "r²SCAN-D4": -0.15, "B2GP-PLYP-D3(BJ)": 0.03, "CCSD(T)": 0.17}], "agreement": {"margin": 0.05, "all methods": {"on_each_member's_sign": {"agree": 3, "disagree": 2}, "on_each_pair's_order": {"agree": 9, "disagree": 1}}, "PBE0-D3(BJ) against ωB97M-V": {"on_each_member's_sign": {"agree": 4, "disagree": 0, "too_close_to_tell": 1}, "on_each_pair's_order": {"agree": 10, "disagree": 0}, "mean_difference": -0.004, "mean_absolute_difference_as_percent_of_the_mean_size": 12.9, "mean_absolute_difference_in_changes_between_members_as_percent_of_their_mean_size": 17.3}, "r²SCAN-D4 against ωB97M-V": {"on_each_member's_sign": {"agree": 3, "disagree": 2}, "on_each_pair's_order": {"agree": 9, "disagree": 1}, "mean_difference": -0.026, "mean_absolute_difference_as_percent_of_the_mean_size": 31.9, "mean_absolute_difference_in_changes_between_members_as_percent_of_their_mean_size": 35.9}, "B2GP-PLYP-D3(BJ) against ωB97M-V": {"on_each_member's_sign": {"agree": 3, "disagree": 1, "too_close_to_tell": 1}, "on_each_pair's_order": {"agree": 9, "disagree": 1}, "mean_difference": 0.11, "mean_absolute_difference_as_percent_of_the_mean_size": 26.9, "mean_absolute_difference_in_changes_between_members_as_percent_of_their_mean_size": 31.4}, "CCSD(T) against ωB97M-V": {"on_each_member's_sign": {"agree": 4, "disagree": 1}, "on_each_pair's_order": {"agree": 10, "disagree": 0}, "mean_difference": 0.12, "mean_absolute_difference_as_percent_of_the_mean_size": 22.2, "mean_absolute_difference_in_changes_between_members_as_percent_of_their_mean_size": 19.9}}}, {"quantity": "the threshold at 0 K of dissociative ionisation, in eV", "methods_and_checks": ["A threshold is the least energy that an electron has to bring for the parts at rest, with no barrier or resonance calculated, and a negative one means that the step gives out energy. Single points in PySCF, in a triple-zeta basis with diffuse functions (quadruple zeta for CCSD(T)), on ωB97X-D3(BJ) structures, with a shared spin–orbit shift and, unless the value is vertical, zero-point energy. A member may never have been made. Each ion has the lowest form that any start reached. Other isomers weren't searched for, and may lie lower. The check that follows covers only the members that are marked as within it. On 16 measured thresholds of dissociative ionisation (of halomethanes, three hydrides and three carbonyls), ωB97M-V is off by a mean of 0.25 eV (2.1%), which passes the limit of 3% that was set beforehand, as do its trends."], "members": [{"member": "e⁻ + Ti(allyl)Cl3 → Ti(allyl)Cl2⁺ + Cl + 2 e⁻", "ωB97M-V": 11.06, "PBE0-D3(BJ)": 11.08, "r²SCAN-D4": 11.17, "B2GP-PLYP-D3(BJ)": 11.14, "CCSD(T)": 11.17}, {"member": "e⁻ + Zr(allyl)Cl3 → Zr(allyl)Cl2⁺ + Cl + 2 e⁻", "ωB97M-V": 11.31, "PBE0-D3(BJ)": 11.27, "r²SCAN-D4": 11.35, "B2GP-PLYP-D3(BJ)": 11.35, "CCSD(T)": 11.36}, {"member": "e⁻ + Si(allyl)Cl3 → Si(allyl)Cl2⁺ (rearranged) + Cl + 2 e⁻", "note": "Si(allyl)Cl2⁺ has 1 new Si–C contact at a bonding distance (2.15 Å). So this value isn't comparable with an intact ion's.", "ωB97M-V": 11.72, "PBE0-D3(BJ)": 11.68, "r²SCAN-D4": 11.71, "B2GP-PLYP-D3(BJ)": 11.72, "CCSD(T)": 11.8}, {"member": "e⁻ + Ge(allyl)Cl3 → Ge(allyl)Cl2⁺ + Cl + 2 e⁻", "ωB97M-V": 11.47, "PBE0-D3(BJ)": 11.42, "r²SCAN-D4": 11.45, "B2GP-PLYP-D3(BJ)": 11.43, "CCSD(T)": 11.52}, {"member": "e⁻ + Sn(allyl)Cl3 → Sn(allyl)Cl2⁺ (rearranged) + Cl + 2 e⁻", "note": "Sn(allyl)Cl2⁺ has 1 new C–Cl contact at a bonding distance (1.82 Å). So this value isn't comparable with an intact ion's.", "ωB97M-V": 10.77, "PBE0-D3(BJ)": 10.72, "r²SCAN-D4": 10.86, "B2GP-PLYP-D3(BJ)": 10.66, "CCSD(T)": 10.86}], "agreement": {"margin": 0.05, "all methods": {"on_each_member's_sign": {"agree": 5, "disagree": 0}, "on_each_pair's_order": {"agree": 10, "disagree": 0}}, "PBE0-D3(BJ) against ωB97M-V": {"on_each_member's_sign": {"agree": 5, "disagree": 0}, "on_each_pair's_order": {"agree": 10, "disagree": 0}, "mean_difference": -0.032, "mean_absolute_difference_as_percent_of_the_mean_size": 0.4, "mean_absolute_difference_in_changes_between_members_as_percent_of_their_mean_size": 6.5}, "r²SCAN-D4 against ωB97M-V": {"on_each_member's_sign": {"agree": 5, "disagree": 0}, "on_each_pair's_order": {"agree": 10, "disagree": 0}, "mean_difference": 0.042, "mean_absolute_difference_as_percent_of_the_mean_size": 0.5, "mean_absolute_difference_in_changes_between_members_as_percent_of_their_mean_size": 15.6}, "B2GP-PLYP-D3(BJ) against ωB97M-V": {"on_each_member's_sign": {"agree": 5, "disagree": 0}, "on_each_pair's_order": {"agree": 10, "disagree": 0}, "mean_difference": -0.006, "mean_absolute_difference_as_percent_of_the_mean_size": 0.5, "mean_absolute_difference_in_changes_between_members_as_percent_of_their_mean_size": 19.9}, "CCSD(T) against ωB97M-V": {"on_each_member's_sign": {"agree": 5, "disagree": 0}, "on_each_pair's_order": {"agree": 10, "disagree": 0}, "mean_difference": 0.076, "mean_absolute_difference_as_percent_of_the_mean_size": 0.7, "mean_absolute_difference_in_changes_between_members_as_percent_of_their_mean_size": 6.9}}}, {"quantity": "the threshold at 0 K of dissociative attachment, with the electron on what remains, in eV", "methods_and_checks": ["A threshold is the least energy that an electron has to bring for the parts at rest, with no barrier or resonance calculated, and a negative one means that the step gives out energy. Single points in PySCF, in a triple-zeta basis with diffuse functions (quadruple zeta for CCSD(T)), on ωB97X-D3(BJ) structures, with a shared spin–orbit shift and, unless the value is vertical, zero-point energy. A member may never have been made. Each ion has the lowest form that any start reached. Other isomers weren't searched for, and may lie lower. Thresholds of attachment aren't checked against measurements."], "members": [{"member": "e⁻ + Ti(allyl)Cl3 → Ti(allyl)Cl2⁻ + Cl", "note": "The triplet of Ti(allyl)Cl2⁻ lies too close to its singlet to be sure of its spin.", "ωB97M-V": 1.86, "PBE0-D3(BJ)": 2.09, "r²SCAN-D4": 2.38, "B2GP-PLYP-D3(BJ)": 2.18, "CCSD(T)": 1.99}, {"member": "e⁻ + Zr(allyl)Cl3 → Zr(allyl)Cl2⁻ + Cl", "ωB97M-V": 3.03, "PBE0-D3(BJ)": 3.07, "r²SCAN-D4": 3.23, "B2GP-PLYP-D3(BJ)": 3.1, "CCSD(T)": 2.96}, {"member": "e⁻ + Si(allyl)Cl3 → Si(allyl)Cl2⁻ + Cl", "ωB97M-V": 2.39, "PBE0-D3(BJ)": 2.42, "r²SCAN-D4": 2.47, "B2GP-PLYP-D3(BJ)": 2.41, "CCSD(T)": 2.39}, {"member": "e⁻ + Ge(allyl)Cl3 → Ge(allyl)Cl2⁻ + Cl", "ωB97M-V": 0.88, "PBE0-D3(BJ)": 0.95, "r²SCAN-D4": 0.93, "B2GP-PLYP-D3(BJ)": 0.93, "CCSD(T)": 0.94}, {"member": "e⁻ + Sn(allyl)Cl3 → Sn(allyl)Cl2⁻ + Cl", "ωB97M-V": 0.42, "PBE0-D3(BJ)": 0.44, "r²SCAN-D4": 0.42, "B2GP-PLYP-D3(BJ)": 0.34, "CCSD(T)": 0.4}], "agreement": {"margin": 0.05, "all methods": {"on_each_member's_sign": {"agree": 5, "disagree": 0}, "on_each_pair's_order": {"agree": 10, "disagree": 0}}, "PBE0-D3(BJ) against ωB97M-V": {"on_each_member's_sign": {"agree": 5, "disagree": 0}, "on_each_pair's_order": {"agree": 10, "disagree": 0}, "mean_difference": 0.078, "mean_absolute_difference_as_percent_of_the_mean_size": 4.5, "mean_absolute_difference_in_changes_between_members_as_percent_of_their_mean_size": 6.8}, "r²SCAN-D4 against ωB97M-V": {"on_each_member's_sign": {"agree": 5, "disagree": 0}, "on_each_pair's_order": {"agree": 10, "disagree": 0}, "mean_difference": 0.17, "mean_absolute_difference_as_percent_of_the_mean_size": 9.9, "mean_absolute_difference_in_changes_between_members_as_percent_of_their_mean_size": 17.7}, "B2GP-PLYP-D3(BJ) against ωB97M-V": {"on_each_member's_sign": {"agree": 5, "disagree": 0}, "on_each_pair's_order": {"agree": 10, "disagree": 0}, "mean_difference": 0.076, "mean_absolute_difference_as_percent_of_the_mean_size": 6.3, "mean_absolute_difference_in_changes_between_members_as_percent_of_their_mean_size": 12.6}, "CCSD(T) against ωB97M-V": {"on_each_member's_sign": {"agree": 5, "disagree": 0}, "on_each_pair's_order": {"agree": 10, "disagree": 0}, "mean_difference": 0.02, "mean_absolute_difference_as_percent_of_the_mean_size": 3.3, "mean_absolute_difference_in_changes_between_members_as_percent_of_their_mean_size": 7.1}}}]}